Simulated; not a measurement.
{"property": "adsorption energy", "adsorbate": "NO2", "adsorbate_name": "nitrogen dioxide", "adsorbate_formula": "NO2", "surface": "bare Cu(111)", "series": ["Adsorption of oxidants on bare Cu(111), changing the oxidant", "Adsorption of NO2 on the metals, nitrides and oxides that meet in selective deposition, changing the surface"], "definition": "The energy of the slab with one adsorbate, less those of the relaxed clean slab and the free adsorbate, so that a negative one means binding. It has no zero-point, thermal or spin–orbit term.", "method": "Plane-wave PAW DFT, with a dipole correction and Gaussian smearing of 0.2 eV, extrapolated to none. r²SCAN+rVV10 relaxed the slabs at a cutoff of 570 eV with a shifted 2×2 mesh, and their energies are single points with a shifted 4×4 mesh. rev-vdW-DF2 and vdW-DF2 each relaxed the lowest structure and its references again, with no search of its own (so a looser form may be lower in it) and with the slab scaled to its own lattice, at 510 eV (570 for vdW-DF2). The free adsorbate is in a box, at Γ with 0.01 eV of smearing. The DFT code's cutoffs are the middle of a smooth edge, and its single points have its search for lower electronic states. The slab's runs have no spin, and that with the adsorbate was tested for a magnetic state.", "slab": "The slab was cut from the bulk crystal, with 4 atomic layers. The lowest 2 are held at the bulk's places. Its cell has 64 Cu, and one adsorbate on one side, which is 1.14 per nm².", "search": "The learned potential PET-MAD with D3 and another learned potential proposed poses from 208 starts and 24 further moves. DFT took a few steps in 10 trials, and went on to relax 4. The search was for the whole molecule, and didn't look for its reactions, whose products may lie much lower. Starts were put in contact, so a barrier may lie between the gas and a structure here.", "known_errors": "Against 21 measured energies of atoms, CH₃, CO and NO on late transition metals, most at a higher coverage than ours, r²SCAN+rVV10 failed our check. It missed them by 0.55 eV on average (23% of their mean), always binding too strongly, and changes between like cases by 0.14 eV (38%). The other methods' errors in the energies were 20% in rev-vdW-DF2, 8% in vdW-DF2 and 8% in RPBE. For CO and NO alone r²SCAN+rVV10's error was 51%, and it put CO on another site on 4 of 5 metals where it is measured on top. Against the RPA on its own structures, on Cu, Ru, Mo and TiN, r²SCAN+rVV10 bound molecules more strongly by 0.42 eV on average (44%, in 38 cases), and atoms and radicals by 0.45 eV (12%, in 17). rev-vdW-DF2 did so by 21% and 13%. In 70 random cases, two searches that were at least as thorough as this one differed by over 0.05 eV in five (by up to 1.2 eV, or about 50%), and in a sixth only one of them found a minimum with the molecule whole. So a lower structure is missed in a few per cent or more. In 25 cases, 1.3 to 2 times the area moved the energy by 0.02 eV on average (1%), and 0.19 at most. On ten metallic faces two more held layers moved CO's and O's energies by 0.06 eV on average (2%), and by 0.13 at most.", "adsorption_energy_eV": {"r²SCAN+rVV10": -1.79, "rev-vdW-DF2": -1.6, "vdW-DF2": -1.51}, "agreement": "The 3 functionals agree on the sign. They span 0.28 eV, or 16% of r²SCAN+rVV10's value.", "log10_of_the_desorption_rate_per_s": {"about": "Only an estimate, which takes the binding energy for the barrier. Its prefactor of 1e16 per second is assumed, and could be off by two or three powers of ten. Each 0.1 eV of error in the energy is about another, and r²SCAN+rVV10 mostly binds too strongly, so the true rate is probably higher, and may lie outside the range. A reaction may come first.", "150 °C": {"r²SCAN+rVV10": -5, "range_over_the_functionals": [-5, -2]}, "300 °C": {"r²SCAN+rVV10": 0, "range_over_the_functionals": [0, 3]}}, "in_r²SCAN+rVV10": {"geometry": {"about": "A bond here is a distance within 0.4 Å of the sum of two covalent radii, or 0.3 Å with H.", "binding": "2 of its O are each bonded to 1 Cu of the surface.", "bonds_to_the_surface": {"adsorbate O (which had bonds to 1 N) to surface Cu": {"ang": [1.99, 1.99], "bond_index_ICOBI": [0.2, 0.19]}}, "height_of_its_lowest_O_over_the_outermost_Cu_ang": 2.08, "its_most_changed_bonds_free_and_adsorbed_ang": {"N–O": [[1.192, 1.25], [1.192, 1.25]]}, "largest_move_in_the_slab_but_for_H_ang": {"Cu": 0.09}, "shortest_distance_to_its_periodic_images_ang": 7.92}, "parts_of_the_energy_eV": {"straining_the_slab": 0.06, "straining_the_adsorbate": 0.54, "joining_the_two_in_those_shapes": -2.39}, "rVV10's_term_within_the_whole_eV": -0.2, "bader_charges_e": {"net_on_the_adsorbate's_atoms": -0.63, "at_its_closest_bonds_before_and_after": {"adsorbate O (which had bonds to 1 N)": [-0.37, -0.61], "surface Cu": [-0.03, 0.19]}}, "dipole_of_the_free_adsorbate_debye": 0.3, "work_function_clean_and_covered_eV": [4.93, 5.34], "d_band_centre_of_the_clean_site_from_the_fermi_level_eV": {"Cu": -2.61}, "moments_muB": {"free_adsorbate": 1.0, "clean_slab": 0.0, "slab_with_the_adsorbate": 0.0, "of_which_on_the_adsorbate_by_hirshfeld": 0.0}, "vibrations": {"about": "Harmonic and unscaled. The slab is fixed but for atoms bonded to the adsorbate (unless 6.5 or more times as heavy as their partner), so some modes are partly the slab's. The zero-point change is with all of it fixed. The adsorbed list has only modes with over 12% of their kinetic energy on the adsorbate. Modes against the surface are rough, and those under 100 cm⁻¹ aren't listed.", "free_per_cm": [1695, 1381, 769], "adsorbed_per_cm": [1252, 1232, 829, 339, 333, 311, 174, 121], "change_of_zero_point_energy_on_adsorption_eV": 0.04}, "other_relaxed_structures": [{"binding": "Its N is bonded to 1 Cu of the surface; 1 of its O is bonded to 1 Cu of the surface.", "closest_bonds": ["adsorbate N (which had bonds to 2 O) to surface Cu, 1.97 Å", "adsorbate O (which had bonds to 1 N) to surface Cu, 2.00 Å"], "energy_from_the_same_zero_eV": -1.58}, {"binding": "Its N is bonded to 1 Cu of the surface; 1 of its O is bonded to 2 Cu of the surface.", "closest_bonds": ["adsorbate N (which had bonds to 2 O) to surface Cu, 1.97 Å", "adsorbate O (which had bonds to 1 N) to surface Cu, 2.10 Å"], "energy_from_the_same_zero_eV": -1.58}], "structure": {"about": "In Å, from the slab's nearest atom, with z along the outward normal.", "cell_ang": [[10.07, 0.0, 0.0], [-5.035, 8.721, 0.0], [0.0, 0.0, 23.0]], "adsorbate": ["O 1.19 -2.01 1.98", "N 0.62 -1.10 2.63", "O 0.06 -0.18 1.98"], "nearest_atoms_of_the_slab": ["Cu 0.00 0.00 0.00", "Cu 1.27 -2.19 0.00", "Cu 2.55 0.01 -0.12", "Cu -1.29 -2.21 -0.12", "Cu -2.54 -0.01 -0.11", "Cu 3.80 -2.19 -0.11", "Cu -0.01 -4.38 -0.11", "Cu 1.27 2.19 -0.11", "Cu -1.27 2.19 -0.11", "Cu 2.53 -4.38 -0.11"]}}, "as_the_other_functionals_relaxed_it": {"rev-vdW-DF2": {"lattice_longer_by_percent": 1.3, "bond_from_its_O_to_Cu_ang": 2.03}, "vdW-DF2": {"lattice_longer_by_percent": 5.4, "bond_from_its_O_to_Cu_ang": 2.1}}, "orbital_levels_from_the_vacuum_eV": {"about": "An empty level within 1.2 eV of the vacuum is left out.", "r²SCAN+rVV10": {"free_adsorbate": {"highest_filled": -6.93, "lowest_empty": -4.69}}}, "runs_below": "They are those on the slab with its adsorbate, and any that ran out of memory. The references' had like inputs, and are left out with their warnings. The first steps were stopped after six on purpose, which the DFT code can call a failure.", "run_times": ["relaxations with a learned potential, and not DFT (67 atoms): 12 s on one shared H100.", "search for poses with the learned potential PET-MAD-S 1.6.0 and D3 (67 atoms): 679 s on 16 vCPUs (AMD EPYC).", "r²SCAN+rVV10 first steps from several poses in the DFT code, 3 runs (67 atoms): 618 to 1,290 s each on 8 vCPUs (AMD EPYC, Intel Xeon).", "r²SCAN+rVV10 relaxation, 2 runs (67 atoms): 303 to 432 s each on 8 vCPUs (AMD EPYC).", "r²SCAN+rVV10 forces at displaced structures, for vibrations, in the DFT code (67 atoms): 2,095 s on 8 vCPUs (AMD EPYC).", "r²SCAN+rVV10 single point (67 atoms): 1,010 s on 16 vCPUs (AMD EPYC).", "r²SCAN+rVV10 single point, 2 runs (67 atoms): 452 to 509 s each on 8 vCPUs (AMD EPYC).", "rev-vdW-DF2 relaxation (67 atoms): 106 s on 8 vCPUs (AMD EPYC).", "rev-vdW-DF2 single point (67 atoms): 105 s on 8 vCPUs (AMD EPYC).", "vdW-DF2 relaxation (67 atoms): 127 s on 8 vCPUs (AMD EPYC).", "vdW-DF2 single point (67 atoms): 147 s on 16 vCPUs (Intel Xeon)."]}